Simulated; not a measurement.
{"formula": "La2Ir5Ga4", "space_group": "Fmmm", "property": "orbital make-up of the electronic states", "method": {"name": "r²SCAN, with Löwdin's projections of the states", "program": "our DFT code", "known_error": "In our tests on 61 crystals, our DFT code and VASP agreed within 0.05 eV on a centre and 1 point on a share nine times in ten, but another choice of orbitals often changes a share by 10 to 60% of itself, and typically moves a centre by 0.1 eV, or by 0.3 for an early metal's d and 0.7 for a metal's p."}, "notes": ["Our DFT code projects the states on free atoms' orbitals, made orthogonal by Löwdin's method, and our own script averages over energy, so counts and shares are approximate.", "A shell's centre is the mean energy of the middle 80% of its filled states, over all its element's atoms, and its marks are the means around their 10% and 90% points. Its count includes its share of the bonds, so a formally empty shell has one too.", "Energies are from the Fermi level, and states are counted down to −12 eV, or −17 for La 5d, Ga 4s and Ga 4p. A shell may have gaps between its marks, so its centre is a mean and needn't be a level. Weight in a distant band can pull a mark far out, and the centre too.", "Densities of states are of both spins, and are converged to about 5%, except beside narrow peaks and in dips. Those at the Fermi level are averaged over about 0.1 eV, so beside a steep edge they take in its tail.", "The rest of the states lies in shells that aren't named, such as most elements' outer s, or in no orbital, as between the atoms. Most metals' empty p shells aren't projected on, so their neighbours' counts and shares take in part of that weight.", "The d shell of La is wide enough to take in part of the neighbours' states, so its weight in the filled states and at the Fermi level can be too high.", "The f shell of La is empty in the free atom, so its count is mixed in from other states, and its weight in the filled states and at the Fermi level depends much on the projection.", "These states are calculated without spin–orbit coupling, which would split Ir 5d."], "values": {"filled_shells": {"La 5d": {"electrons_per_atom": 2.0, "centre_eV": -2.88, "lower_mark_eV": -7.0, "upper_mark_eV": -0.6}, "La 4f": {"electrons_per_atom": 0.2, "centre_eV": -1.88, "lower_mark_eV": -4.4, "upper_mark_eV": -0.3}, "Ir 5d": {"electrons_per_atom": 8.1, "centre_eV": -2.57, "lower_mark_eV": -4.9, "upper_mark_eV": -0.8}, "Ga 4s": {"electrons_per_atom": 1.1, "centre_eV": -7.17, "lower_mark_eV": -9.1, "upper_mark_eV": -2.9}, "Ga 4p": {"electrons_per_atom": 2.1, "centre_eV": -3.47, "lower_mark_eV": -6.7, "upper_mark_eV": -0.8}}, "states_at_the_fermi_level_per_eV_per_atom": 0.42, "mean_states_per_eV_per_atom_in_ranges_from_the_fermi_level": {"−1.5 to 0 eV": 0.82, "−0.3 to 0 eV": 0.5, "0 to 0.3 eV": 0.33, "0 to 1.5 eV": 0.41}, "shares_at_the_fermi_level_percent": {"Ir 5d": 46, "Ga 4p": 20, "La 5d": 19, "Ga 4s": 3, "La 4f": 2, "the rest": 9}, "states_at_the_fermi_level_per_eV_per_atom_of_its_element": {"La 5d": 0.44, "La 4f": 0.051, "Ir 5d": 0.42, "Ga 4s": 0.038, "Ga 4p": 0.23}}, "structure": {"cell": {"a": 5.719, "b": 9.693, "c": 14.888}, "sites": [["La", "8i", 0, 0, 0.3753], ["Ir", "4a", 0, 0, 0], ["Ir", "8e", 0.25, 0.25, 0], ["Ir", "8f", 0.25, 0.25, 0.25], ["Ga", "16m", 0, 0.1585, 0.13]], "relaxed_in": "r²SCAN", "starting_structure": "a calculated one from the Alexandria database"}, "ground_state": {"method": "r²SCAN", "program": "our DFT code", "energy_above_hull_meV_per_atom": 36, "magnetic_order": "none"}, "notes_on_the_results": {"notes": ["Within 1.5 eV of the Fermi level the density of states, per eV and atom and averaged over about 0.1 eV, is highest (1.15) at −0.90 eV. Within 1.5 eV of the Fermi level it is lowest (0.23) at +0.30 eV."]}, "run_times": {"this_property": ["Our DFT code, r²SCAN single point with density of states (11 atoms, 8×8×8 k-mesh, 14×14×14 k-mesh for the density of states): 49 s on 16 vCPUs (AMD EPYC)."]}}